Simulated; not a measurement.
{"formula": "Y4GeSb2As", "space_group": "P2/m", "property": "Bader charges", "method": {"name": "r²SCAN+rVV10, with Bader's analysis of the density", "program": "our DFT code", "known_error": "In our tests on over 100 crystals, our DFT code's and VASP's mean charges of an element differed by 0.01 e in the median, and by about 0.3 e at most, in perchlorates, where our DFT code's match a calculation with all the electrons."}, "notes": ["A Bader charge is not an oxidation state: in a salt it's usually smaller, and in an alloy it also counts how the atoms share the space.", "Our own script averages the atoms' charges, and gives any maximum of the density on a bond between two like atoms of a non-metal or metalloid to those atoms.", "Electrons between the atoms, as in an electride, count as an atom's unless the density has a maximum there.", "The values leave out spin–orbit coupling."], "values": {"mean_charges_e": {"Y": 1.73, "Ge": -1.86, "Sb": -1.62, "As": -1.83}, "mean_basin_volumes_Å3": {"Y": 16.4, "Ge": 35.4, "Sb": 40.4, "As": 34.7}}, "structure": {"cell": {"a": 7.344, "b": 4.216, "c": 7.405, "beta": 109.18}, "sites": [["Y", "2m", 0.2561, 0, 0.7691], ["Y", "2n", 0.2449, 0.5, 0.2323], ["Ge", "1a", 0, 0, 0], ["Sb", "1f", 0, 0.5, 0.5], ["Sb", "1g", 0.5, 0, 0.5], ["As", "1e", 0.5, 0.5, 0]], "relaxed_in": "r²SCAN+rVV10", "starting_structure": "a calculated one from the Alexandria database"}, "ground_state": {"method": "r²SCAN+rVV10", "program": "our DFT code", "energy_above_hull_meV_per_atom": 70, "magnetic_order": "none"}, "run_times": {"this_property": ["Our DFT code, r²SCAN+rVV10 single point with Bader charges (8 atoms, 384 k-points): 15 s on 16 vCPUs (AMD EPYC)."]}}